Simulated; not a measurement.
{"formula": "Rb2LiPS4", "space_group": "P-1", "property": "spin–orbit splittings at the band edges", "method": {"name": "r²SCAN with spin–orbit coupling", "program": "dft", "known_error": "In our tests on 11 semiconductors with no atom heavier than tellurium, r²SCAN's split-off energies were typically 5% under the measured ones (in Carrier and Wei, arXiv:cond-mat/0403409), while its gaps are usually too narrow, and its spin splittings have had only one test against measurement (Sakano et al., arXiv:1205.3005)."}, "notes": ["The bands, and so the gap, were made self-consistent with spin–orbit coupling, with no atom moved.", "The crystal has an inversion, which with time reversal keeps every level twofold, so no band's spins are split.", "Coordinates of k are in the reciprocal axes of the conventional cell.", "The remaining notes are on the crystal's structure and ground state.", "The gap in r²SCAN+rVV10 is typically 20 to 30% too narrow, by our tests."], "caution": "The crystal's structure or ground state is in some doubt; see the notes after the results.", "structure": {"cell": {"a": 6.482, "b": 6.881, "c": 10.441, "alpha": 72.65, "beta": 74.22, "gamma": 69.58}, "sites": [["Rb", "2i", 0.2261, 0.2651, 0.0945], ["Rb", "2i", 0.2684, 0.0037, 0.6987], ["Li", "2i", 0.1547, 0.5691, 0.5586], ["P", "2i", 0.3596, 0.6418, 0.2666], ["S", "2i", 0.2369, 0.8649, 0.3831], ["S", "2i", 0.2454, 0.7652, 0.0874], ["S", "2i", 0.2552, 0.377, 0.3762], ["S", "2i", 0.2956, 0.4516, 0.7678]], "relaxed_in": "r²SCAN+rVV10", "starting_structure": "a guess, made by putting other elements into another crystal's structure, and relaxing or resizing it with learned potentials"}, "values": {"r²SCAN_gap_without_the_coupling_eV": 3.33, "r²SCAN_gap_with_the_coupling_eV": 3.33, "valence_top_at": "near k = (0.04, −0.04, 0.17)", "conduction_bottom_at": "near k = (0.31, 0, −0.02)", "valence_spin_splitting_meV": 0, "valence_spin_splitting_coefficient_α_eV_Å": 0, "conduction_spin_splitting_meV": 0, "conduction_spin_splitting_coefficient_α_eV_Å": 0}, "ground_state": {"method": "r²SCAN+rVV10", "program": "dft", "energy_above_hull_meV_per_atom": 14, "magnetic_order": "none"}, "notes_on_the_results": {"notes": ["Without the coupling, neither edge is a threefold level that lies clear of the other bands, so no split-off energy is given.", "The remaining notes are on the crystal's structure and ground state.", "The crystal lies 14 meV per atom above another structure of this formula, one from our own calculations in space group C2/c."]}, "run_times": {"this_property": ["r²SCAN single point (16 atoms, 24 k-points): 11 s on 4 vCPUs (Intel Xeon).", "r²SCAN single point (16 atoms, 108 k-points): 8 s on 16 vCPUs (AMD EPYC).", "r²SCAN single point with band energies, 2 runs (16 atoms, 24 k-points): 7 s (bands at 31 k-points) and 18 s (bands at 107 k-points) on 16 vCPUs.", "r²SCAN+SOC single point with band energies (16 atoms, 24 k-points, with a search for the band edges over many further k-points): 18 s on 16 vCPUs (AMD EPYC).", "Together these used 14 vCPU-minutes."]}}